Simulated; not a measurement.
{"material": "amorphous Ge₁₇S₅₁Te₃₂", "family": "selector and phase-change alloys", "design": {"base": "S", "second": "Te", "second_percent": 32, "third": "Ge", "third_percent": 17, "fourth": null, "fourth_percent": 0}, "nominal_atomic_percent": {"Ge": 17.0, "S": 51.0, "Te": 32.0}, "method": "A learned potential (a NEP) cooled 6 melts of about 100 atoms (starting temperature 1200 K) at 0.7 K/ps, under 0.3 GPa, and another, PET-MAD, annealed them. r²SCAN+rVV10 then relaxed each glass's atoms and volume at 0 K. The melts were cooled under a load, which was chosen to bring six trial glasses near their measured densities. So fast a quench leaves more disorder than a real glass has, and the composition may really crystallise or unmix. The cells were relaxed in r²SCAN+rVV10 at one k-point, without spin, first by VASP and then more tightly by our DFT code, which moved a cell's atoms by up to 1.44 Å. The density, the neighbours, the spectrum and HSE06's levels are our DFT code's, of the cells as it left them. The moduli, the formation energy and any dielectric constant are VASP's, of the cells as VASP had left them. A cell counts as relaxed if no force is over 0.15 eV/Å. A learned potential proposes how the ions follow a strain or a field, and directions in which it slides are pinned. That can leave one cell's modulus a fifth too high. The moduli are Voigt's averages, an upper bound. Neighbours are counted within 0.4 Å of the sum of their covalent radii but not across four-membered rings, and their means are over the atoms. The mean bond length averages each kind of bond's median. The formation energy is from the elements' crystals and molecules, whose runs had their own cutoff and k-meshes, with no correction. The electrons' responses are plain r²SCAN's. The spectrum is our DFT code's, of independent electrons on a 2×2×2 mesh, with the empty bands raised by HSE06's shift. Tauc's line is fitted where α is 100,000 to 400,000 per cm. The index is at 1550 nm, from that spectrum alone. The index leaves out the defects' absorption, below the Tauc gap or under 0.25 eV in r²SCAN. From that cut up to the foot of the range of Tauc's fit, or to 0.2 eV above the cut if that is higher, ε₂ is capped by a curve of Tauc's form, (1 − cut/E)², which is scaled to meet the spectrum there, so that ε₂ falls to zero with no step. That shape is a choice. The index's standard error holds the cut and the cap still. A nearly gapless cell's index can be a fifth from the others'. The gap between a cell's HSE06 levels is left out where its gap at Γ in r²SCAN+rVV10 is under 0.25 eV, as such a cell may have a lower state with spin. In plain r²SCAN the mean gap of the cells whose HSE06 gaps are given is 0.66 eV at Γ, but 0.57 eV on the spectrum's mesh, so a gap at Γ can overstate a cell's band gap.", "check_against_measurements": {"summary": "Against measurements on chalcogenide films and glasses, this method's mean error, and its root-mean-square error in a change, were: density 3% low and 4% (32 cases, and 1 with no value); Young's modulus 14% low and 20% (32 cases); index 7% high and 11% (18 cases); dielectric constant κ 4% high and 24% (8 cases, and 2 with no value); Tauc gap 22% low and 29% (27 cases). Over amorphous materials of all sorts, they were 1% high and 2% for 50 bond lengths, and 1% high and 13% for 53 coordination numbers. Between like materials the Tauc gap did no better than predicting no change. There were too few cases to judge dielectric constant κ. No formation energy or thermal conductivity was compared. The check didn't have the cap on the spectrum, or our DFT code's relaxation, spectra and levels, so the errors with those are untested.", "properties": {"density": {"bar": "met", "least_change_taken_as_resolved": "10%"}, "Young's modulus": {"bar": "missed, with an error in a change of 20%, against a bar of 13% and 44% for predicting no change", "least_change_taken_as_resolved": "22%"}, "refractive index": {"bar": "missed, with an error in a change of 11%, against a bar of 3.5% and 22% for predicting no change", "least_change_taken_as_resolved": "13%"}, "mean bond length": {"bar": "missed, with an error in a change of 2.7% among films, against a bar of 2% and 22% for predicting no change", "least_change_taken_as_resolved": "4%"}, "mean coordination number": {"bar": "missed, with an error in a change of 13% (15% among films), against a bar of 10% and 69% for predicting no change", "least_change_taken_as_resolved": "17%"}}, "failed": {"Tauc gap, between like materials": "an error in a change of 29%, against a bar of 9% and 24% for predicting no change"}}, "density_g_per_cm3": {"mean": 3.853, "standard_error": 0.032, "cells": 6}, "youngs_modulus_gpa": null, "refractive_index": {"mean": 2.781, "standard_error": 0.028, "cells": 6}, "tauc_gap_ev": {"mean": 1.131, "standard_error": 0.034, "cells": 6}, "mean_coordination": {"mean": 2.393, "standard_error": 0.015, "cells": 6}, "mean_bond_length_angstrom": {"mean": 2.377, "standard_error": 0.005, "cells": 6}, "formation_energy_ev_per_atom": {"mean": -0.087, "standard_error": 0.002, "cells": 6}, "reuss_lower_bound_on_youngs_modulus_gpa": null, "neighbours": {"Ge": {"S": {"number": 3.892, "median_distance_angstrom": 2.235}, "Te": {"number": 0.108, "median_distance_angstrom": 2.603}}, "S": {"Ge": {"number": 1.297, "median_distance_angstrom": 2.235}, "S": {"number": 0.17, "median_distance_angstrom": 2.05}, "Te": {"number": 0.526, "median_distance_angstrom": 2.442}}, "Te": {"Ge": {"number": 0.057, "median_distance_angstrom": 2.603}, "S": {"number": 0.839, "median_distance_angstrom": 2.442}, "Te": {"number": 1.281, "median_distance_angstrom": 2.799}}}, "spectrum": {"note": "Near and below the gap it includes the defect states that so fast a quench leaves. There one cell's transition can dominate, and so coarse a mesh can exaggerate it. Points that those lowest transitions dominate are left out.", "photon_energy_ev": [0.1, 1.1, 1.6, 2.1, 2.6, 3.1, 3.6, 4.1], "epsilon_2": [0.0, 1.586, 1.853, 4.02, 5.785, 7.056, 7.402, 6.818]}, "each_cells_hse06_gap_between_levels_at_gamma_ev": [0.895, 1.294, 0.931, null, 0.747, null], "hse06_shift_of_the_spectrum_ev": 0.438, "each_cells_refractive_index": [2.878, 2.689, 2.814, 2.759, 2.727, 2.814], "notes_on_the_results": {"why_null": "Values of youngs_modulus_gpa and reuss_lower_bound_on_youngs_modulus_gpa that aren't known to be sound are left out.", "remarks": ["Cell 1 gave no response to a field. As VASP had left it, its gap in r²SCAN is under 0.25 eV, which is too narrow for a finite field.", "Cell 2 gave no response to a field. As VASP had left it, its electrons didn't converge along every axis, and its response is left out.", "Cell 4 gave no response to a field. As VASP had left it, its gap in r²SCAN is under 0.25 eV, which is too narrow for a finite field.", "HSE06's highest filled and lowest empty levels at Γ may be a defect's.", "HSE06's shift is how much further apart it puts the six levels on each side of the gap, on average, than r²SCAN does.", "Tauc's line is fitted to the cells' mean r²SCAN spectrum of independent electrons, raised by HSE06's shift, where α is 100,000 to 400,000 cm⁻¹.", "The cells that have a spectrum have a mean density of 3.853 g/cm³.", "The index depends on the place and the shape of its cut. With a linear ramp from 0.2 eV below the cut to 0.2 eV above it, in place of the cap, it would be 2.843."]}, "run_times": ["melt and quench on a learned NEP in LAMMPS, and an anneal on PET-MAD-S 1.6, 6 runs (100 atoms): 784 to 829 s each on 4 vCPUs (Intel Xeon).", "r²SCAN+rVV10 relaxation in our DFT code, 6 runs (100 atoms): 115 to 612 s each on 8 vCPUs (Intel Xeon).", "r²SCAN optical spectrum and HSE06 levels in our DFT code, 6 runs (100 atoms): 88 to 210 s each on 16 vCPUs (AMD EPYC, Intel Xeon)."]}